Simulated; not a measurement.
{"formula": "Rb2NiFeSe4", "space_group": "Fddd", "property": "relaxed structure and formation energy", "method": {"name": "r²SCAN+rVV10", "program": "dft"}, "notes": ["A learned potential took the relaxation's first steps, and DFT finished it. No distortion of lower symmetry was looked for, except any that an order of spins or orbitals brings, so the crystal may be unstable against one.", "The hull is built from a list of measured and predicted phases of these elements, in the same method. Most of those were relaxed by a learned potential and then loosely by DFT, which in a few left the potential's cell as it was.", "In our tests the cohesive energies of 22 transition metals missed by 0.4 eV per atom on average, and a compound carries its elements' errors in proportion.", "Our list of phases has no other structure of this formula, so none was compared.", "r²SCAN's large moments can open a gap in a chalcogenide or pnictide of Fe, Co or Ni that is really a metal, as FeSe is, though a real gap may also be over twice as wide.", "r²SCAN+rVV10 can choose the wrong magnetic order, or give one to a crystal that really has none."], "values": {"formation_energy_eV_per_atom": -0.81, "energy_above_hull_meV_per_atom": 43, "cohesive_energy_eV_per_atom": 3.6, "band_gap_eV": 0.05, "gap_is_direct": false, "least_direct_gap_eV": 0.17, "density_g_per_cm3": 4.42, "volume_Å3_per_atom": 28.26, "magnetic_order": "ferrimagnetic", "kind_of_order_is_decided_in_this_method": true, "net_moment_μB_per_formula_unit": 2.0, "dimensions_of_bonding": 3, "is_polar": false, "nearest_neighbours_Å": {"Ni–Se": 2.32, "Fe–Se": 2.34, "Rb–Se": 3.52}, "neighbours": {"Rb": "8 Se (2 at 3.52, 4 at 3.54 and 2 at 3.61 Å)", "Ni": "4 Se at 2.32 Å and 2 Fe at 2.85 Å [NiSe₄ tetrahedron, angles 105 to 113°]", "Fe": "4 Se at 2.34 Å and 2 Ni at 2.85 Å [FeSe₄ tetrahedron, angles 104 to 113°]", "Se": "1 Ni at 2.32 Å, 1 Fe at 2.34 Å (Ni–Se–Fe 76°) and 4 Rb (1 at 3.52, 2 at 3.54 and 1 at 3.61 Å)"}, "shortest_distances_of_other_pairs_Å": {"Rb–Ni": 3.99, "Rb–Fe": 3.99}, "lowest_mixture_of_other_formulas": [{"formula": "RbFeSe2", "space_group": "C2/c", "share_of_atoms": 0.5, "formation_energy_eV_per_atom": -0.933, "structure_is_from": "the Materials Project"}, {"formula": "Rb2Ni3Se4", "space_group": "Fddd", "share_of_atoms": 0.312, "formation_energy_eV_per_atom": -0.749, "structure_is_from": "the Materials Project"}, {"formula": "Rb2Se3", "space_group": "Cmc2_1", "share_of_atoms": 0.139, "formation_energy_eV_per_atom": -0.967, "structure_is_from": "the Materials Project"}, {"formula": "Ni3Se4", "space_group": "Fd-3m", "share_of_atoms": 0.049, "formation_energy_eV_per_atom": -0.378, "structure_is_from": "the Materials Project"}], "energy_above_that_mixture_meV_per_atom": 43}, "structure": {"origin_choice": 2, "cell": {"a": 5.705, "b": 13.349, "c": 23.749}, "sites": [["Rb", "16g", 0.125, 0.125, 0.4447], ["Ni", "8a", 0.125, 0.125, 0.125], ["Fe", "8b", 0.125, 0.125, 0.625], ["Se", "32h", 0.1278, 0.2786, 0.9303]], "relaxed_in": "r²SCAN+rVV10", "before_relaxation": {"source": "a calculated one from the Alexandria database", "space_group": "Fddd", "origin_choice": 2, "cell": {"a": 5.654, "b": 13.902, "c": 23.988}, "sites": [["Rb", "16g", 0.125, 0.125, 0.444], ["Ni", "8a", 0.125, 0.125, 0.125], ["Fe", "8b", 0.125, 0.125, 0.625], ["Se", "32h", 0.1233, 0.2816, 0.9299]]}}, "notes_on_the_results": {"notes": ["Through its 4 Se, Ni shares edges with 2 Fe. Through its 4 Se, Fe shares edges with 2 Ni. That count leaves out Rb.", "The formation energy is relative to bcc Rb, ferromagnetic fcc Ni, ferromagnetic bcc Fe and trigonal Se.", "The band gap is indirect, from a point near k = (0.5, 0, 0.56) to a point near k = (0.04, 1, 1). Both edges of the gap belong to the majority spin. The least direct gap within one spin lies at a point near k = (0.48, 0.02, 0.5). Here k is in the reciprocal axes of the conventional cell."], "on_the_method": {"known_error": "On compounds with a large volume per atom in our tests, it missed measured formation enthalpies by 0.06 eV per atom and volumes by 1.7% on average. Its competing phases and elements may have used any of our builds. Put on one zero, their energies agreed within 0.13 meV per atom in nine of ten, but about one magnetic run in fifty ended in another state."}}, "run_times": {"relaxation_and_ground_state": ["The learned potential PET-OMat, first guess at the structure, which DFT may not use (16 atoms): 9 s on 4 vCPUs (AMD EPYC).", "r²SCAN+rVV10 single point (16 atoms, 20 k-points, spin-polarised): 19 min on 4 vCPUs (Intel Xeon).", "r²SCAN+rVV10 single point (32 atoms, 80 k-points, spin-polarised, light settings): 20 min on 32 vCPUs (Intel Xeon).", "r²SCAN+rVV10 relaxation, 2 runs (16 atoms, spin-polarised): 23 s (48 k-points, 6 steps) and 48 s (120 k-points, 2 steps) on 16 vCPUs (Intel Xeon).", "r²SCAN+rVV10 single point, 18 runs: from 18 s (16 atoms, 160 k-points, light settings) to 3.4 min (32 atoms, 80 k-points, spin-polarised, light settings) on 16 vCPUs (Intel Xeon), summing to 20 min.", "r²SCAN+rVV10 single point, with its SCF unconverged (32 atoms, 80 k-points, spin-polarised, light settings): 17 min on 16 vCPUs (Intel Xeon).", "r²SCAN+rVV10 single point with band energies, 4 runs (16 atoms, 240 k-points, spin-polarised): from 71 s (bands at 56 k-points) to 1.9 min (bands at 131 k-points) on 16 vCPUs (Intel Xeon), summing to 6.2 min.", "Together these used 23 vCPU-hours."]}}